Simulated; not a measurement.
{"formula": "NaMoO(P2O7)", "space_group": "P2_12_12_1", "property": "relaxed structure and formation energy", "method": {"name": "r²SCAN+U (U = 2.7 eV on Mo)", "program": "dft", "known_error": "On oxides and halides with a U in our tests, it missed measured formation enthalpies by 0.03 eV per atom and volumes by 1% on average. Its competing phases and elements may have used any of our builds. Put on one zero, their energies agreed within 0.13 meV per atom in nine of ten, but about one magnetic run in fifty ended in another state."}, "notes": ["The hull is built from a list of measured and predicted phases of these elements, in the same method. Most of those were relaxed by a learned potential and then loosely by DFT, which in a few left the potential's cell as it was.", "The energies of the metals with a U, and of O₂, F₂ and Cl₂, each have a shift that is fitted to measured formation enthalpies.", "A label such as P1 counts that element's sites, in the structure's order.", "The formation energy is relative to bcc Na, Mo's fitted energy, black P (measured enthalpies usually start from red P or else from white P, which lies higher) and O₂'s fitted energy.", "Our list of phases has no other structure of this formula, so none was compared.", "Its gap is called direct or indirect in the zone of the magnetic cell, which is twice as large as the crystal's primitive cell and folds its bands.", "The gap in r²SCAN+U may be too narrow, but a U on Mo or W can also open a gap in a crystal that is really a metal.", "r²SCAN+U can choose the wrong magnetic order, or give one to a crystal that really has none.", "A U can give moments to a compound with one d electron that really has none, as it does the metal SrVO₃, and VO₂, whose ions really pair."], "caution": "Some of these results are doubtful; see the notes after them.", "values": {"formation_energy_eV_per_atom": -2.354, "energy_above_hull_meV_per_atom": 4, "band_gap_eV": 2.79, "gap_is_direct": true, "least_direct_gap_eV": 2.79, "density_g_per_cm3": 3.3, "volume_Å3_per_atom": 12.94, "magnetic_order": "antiferromagnetic", "kind_of_order_is_decided_in_this_method": true, "net_moment_μB_per_formula_unit": 0.0, "dimensions_of_bonding": 3, "is_polar": false, "nearest_neighbours_Å": {"P–O": 1.48, "Mo–O": 1.67, "Na–O": 2.26}, "neighbours": {"Na": "8 O (3 at 2.26 to 2.43 and 5 at 2.75 to 3.12 Å) [1 more O at 3.27 Å]", "Mo": "6 O (1 at 1.67 and 5 at 2.03 to 2.12 Å) [MoO₆ octahedron, uneven bonds, angles 81 to 96°]", "P1 and P2": "4 O at 1.48 to 1.63 Å", "O1 and O4": "1 P at 1.53 Å, 1 Mo at 2.03 Å (P–O–Mo 144 to 148°) and 1 Na at 2.75 to 2.77 Å", "O2": "1 P at 1.54 Å, 1 Mo at 2.05 Å (P–O–Mo 131°) and 1 Na at 2.43 Å", "O3": "1 P at 1.53 Å, 1 Mo at 2.04 Å (P–O–Mo 130°) and 1 Na at 3.12 Å", "O5": "1 P at 1.48 Å and 2 Na at 2.26 and 2.40 Å", "O6": "1 P at 1.49 Å and 1 Mo at 2.12 Å (P–O–Mo 170°)", "O7": "2 P at 1.60 and 1.63 Å (126° apart) and 1 Na at 3.04 Å", "O8": "1 Mo at 1.67 Å and 1 Na at 2.88 Å"}, "shortest_distances_of_other_pairs_Å": {"Na–P": 3.08, "Na–Mo": 3.64}, "lowest_mixture_of_other_formulas": [{"formula": "NaMo2O2(PO4)(P2O7)", "space_group": "P2_1/c", "share_of_atoms": 0.792, "formation_energy_eV_per_atom": -2.321, "structure_is_from": "the Materials Project"}, {"formula": "NaPO3", "space_group": "P-1", "share_of_atoms": 0.208, "formation_energy_eV_per_atom": -2.496, "structure_is_from": "the Materials Project"}], "energy_above_that_mixture_meV_per_atom": 4}, "structure": {"cell": {"a": 5.195, "b": 10.506, "c": 11.381}, "sites": [["Na", "4a", 0.2111, 0.1852, 0.3795], ["Mo", "4a", 0.2726, 0.4148, 0.1419], ["P", "4a", 0.2599, 0.1366, 0.681], ["P", "4a", 0.2956, 0.0904, 0.0412], ["O", "4a", -0.0976, 0.5469, 0.5493], ["O", "4a", 0.0137, 0.6659, 0.7742], ["O", "4a", -0.0612, 0.9574, 0.5034], ["O", "4a", 0.0435, 0.8407, 0.2786], ["O", "4a", 0.1756, 0.7969, 0.07], ["O", "4a", 0.2134, 0.7709, 0.5694], ["O", "4a", 0.2646, 0.9828, 0.6618], ["O", "4a", 0.2454, 0.5581, 0.2044]], "relaxed_in": "r²SCAN+U (U = 2.7 eV on Mo)", "before_relaxation": {"source": "a calculated one from the Materials Project", "space_group": "P2_12_12_1", "cell": {"a": 5.312, "b": 10.831, "c": 11.778}, "sites": [["Na", "4a", 0.2095, 0.1978, 0.3792], ["Mo", "4a", 0.2399, 0.411, 0.1395], ["P", "4a", 0.2406, 0.1348, 0.6802], ["P", "4a", 0.2421, 0.0912, 0.0453], ["O", "4a", 0.0028, 0.5532, 0.5138], ["O", "4a", 0.0128, 0.662, 0.7603], ["O", "4a", 0.0299, 0.9552, 0.4777], ["O", "4a", 0.0355, 0.8375, 0.26], ["O", "4a", 0.2297, 0.7995, 0.0696], ["O", "4a", 0.2465, 0.7741, 0.5767], ["O", "4a", 0.2482, 0.984, 0.6639], ["O", "4a", 0.2494, 0.5542, 0.1998]]}}, "notes_on_the_results": {"notes": ["DFT reaches this structure both by itself and after a learned potential has taken the relaxation's first steps. No distortion of lower symmetry was looked for, except any that an order of spins or orbitals brings, so the crystal may be unstable against one.", "The crystal's relaxation moved far from the starting structure.", "Through its 8 O, Na shares edges with 2 Mo and 2 P, and corners with 2 Na, 1 Mo and 4 P. Through its 6 O, Mo shares edges with 2 Na, and corners with 1 Na and 5 P. Through its 4 O, P1 shares an edge with 1 Na, and corners with 3 Na, 2 Mo and 1 P (P–O–P 126°). Through its 4 O, P2 shares an edge with 1 Na, and corners with 1 Na, 3 Mo and 1 P (P–O–P 126°).", "Occupations of the d shells' natural orbitals, out of 1 for each spin, with U = 2.7 eV on Mo: Mo, majority 0.98, 0.41, 0.37 × 2, 0.31 and minority 0.38, 0.32, 0.31, 0.30, 0.15.", "The electrons with a U may settle in several states, and this is the lowest that a search found in this cell."]}, "run_times": {"relaxation_and_ground_state": ["The learned potential PET-MAD, first guess at the structure, which DFT may not use (48 atoms): 26 s on 4 vCPUs (AMD EPYC).", "r²SCAN+U single point, 26 runs (spin-polarised): from 19 s (48 atoms, 16 k-points) to 2.0 min (48 atoms, 72 k-points) on 16 vCPUs, summing to 16 min.", "r²SCAN+U single point (48 atoms, 16 k-points, light settings): 28 s on 4 vCPUs (AMD EPYC).", "r²SCAN+U search for the lowest filling of the orbitals, 2 runs (48 atoms, 4 k-points, spin-polarised, light settings): 2.0 to 2.9 min each on 4 vCPUs (AMD EPYC).", "r²SCAN+U search for the lowest filling of the orbitals (96 atoms, 4 k-points, spin-polarised, light settings): 93 s on 16 vCPUs (AMD EPYC).", "r²SCAN+U relaxation, 2 runs (48 atoms, spin-polarised): 54 s (8 k-points, 10 steps) and 69 s (16 k-points, 8 steps) on 16 vCPUs (AMD EPYC).", "r²SCAN+U single point with band energies, 2 runs (96 atoms, 36 k-points, spin-polarised): 6.5 min (bands at 46 k-points) and 6.5 min (bands at 39 k-points) on 16 vCPUs (AMD EPYC).", "Together these used 9.1 vCPU-hours."]}}